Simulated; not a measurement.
{"formula": "Ag2CdGeS4", "space_group": "Pna2_1", "property": "Seebeck coefficient against doping and temperature", "of": {"carriers": "electrons"}, "method": {"name": "Boltzmann equation at a constant relaxation time, on HSE06's bands with spin–orbit coupling, as our own script fitted them to its levels and r²SCAN's", "program": "The DFT code and BoltzTraP2 26.3.1", "known_error": "In our only tests with gaps over 1 eV in r²SCAN, on three oxides and TiCoSb, whose gaps reach 2.2 eV, it fell short of all 14 measured coefficients, typically by a third. Our checks add no k-points between the lines that a note describes, so a value can occasionally be off by several times what they show, above all where many bands cross near an edge, as in a supercell."}, "notes": ["Each mass is that of one parabolic band with as many electrons and the same conductivity or Seebeck coefficient.", "The values without an axis are for grains of all orientations side by side.", "While one sign of carrier conducts, the coefficient depends on how the relaxation time changes with energy, and not on its length. The second set of values has scattering in proportion to the density of states, which in doped crystals missed measurements by more, nearly always falling short, and sometimes had the wrong sign.", "The highest power factor is sought among the dopings of 10¹⁷ to 10²¹ per cm³ that give the coefficient the carriers' own sign, and leave the Fermi level within 0.5 eV of the gap.", "Doping only moves the Fermi level in the static crystal's bands, which is crude at 10²¹ per cm³. Phonon drag and polarons are left out, and whether the crystal can be so doped or so heated isn't calculated.", "The remaining notes are on the crystal's structure and ground state.", "r²SCAN puts Cu's and Ag's filled d levels too high, so such a compound's gap is typically 0.6 to 1.1 eV too narrow, and can close."], "caution": "Some of these results are doubtful; see the notes after them.", "values": {"net_doping_per_cm3": [1e+18, 1e+19, 1e+20, 1e+21], "seebeck_coefficient_microvolt_per_K": {"300 K": [-282, -114, -30, null], "600 K": [-374, -187, -60, null], "900 K": [-429, -238, -87, null]}, "seebeck_coefficient_with_scattering_by_density_of_states_microvolt_per_K": {"300 K": [-235, -77, -11, null], "600 K": [-320, -138, -23, null], "900 K": [-371, -182, -39, null]}, "seebeck_coefficient_by_axis_microvolt_per_K": {"a": {"300 K": [-282, -114, -30, null], "600 K": [-373, -187, -59, null], "900 K": [-429, -238, -88, null]}, "b": {"300 K": [-283, -114, -30, null], "600 K": [-374, -188, -60, null], "900 K": [-430, -239, -89, null]}, "c": {"300 K": [-282, -114, -30, null], "600 K": [-373, -187, -59, null], "900 K": [-428, -237, -86, null]}}, "conductivity_over_relaxation_time_1e18_per_ohm_m_s": {"300 K": [0.14, 1.3, 10, null], "600 K": [0.13, 1.3, 10, null], "900 K": [0.12, 1.2, 9.9, null]}, "conductivity_over_relaxation_time_by_axis_1e18_per_ohm_m_s": {"a": {"300 K": [0.14, 1.3, 10, null], "600 K": [0.13, 1.2, 9.9, null], "900 K": [0.12, 1.2, 9.6, null]}, "b": {"300 K": [0.14, 1.3, 10, null], "600 K": [0.13, 1.3, 10, null], "900 K": [0.12, 1.2, 9.9, null]}, "c": {"300 K": [0.15, 1.4, 11, null], "600 K": [0.14, 1.3, 11, null], "900 K": [0.13, 1.2, 10, null]}}, "fermi_level_above_the_conduction_band_bottom_eV": {"300 K": [-0.02, 0.08, 0.35, null], "600 K": [-0.09, 0.05, 0.34, null], "900 K": [-0.19, 0.0, 0.32, null]}, "conductivity_mass_in_electron_masses": {"300 K": [0.2, 0.21, 0.27, null], "600 K": [0.21, 0.22, 0.27, null], "900 K": [0.23, 0.24, 0.28, null]}, "seebeck_mass_in_electron_masses": {"300 K": [0.19, 0.2, 0.22, null], "600 K": [0.2, 0.2, 0.22, null], "900 K": [0.2, 0.2, 0.22, null]}, "highest_power_factor_over_relaxation_time_1e10_W_per_m_K2_s": {"300 K": 1.8, "600 K": 4.8, "900 K": 8.4}, "doping_at_that_power_factor_per_cm3": {"300 K": 7e+18, "600 K": 2e+19, "900 K": 4e+19}, "seebeck_coefficient_at_that_power_factor_microvolt_per_K": {"300 K": -135, "600 K": -134, "900 K": -140}, "gap_of_these_bands_eV": 2.0}, "structure": {"cell": {"a": 13.821, "b": 8.041, "c": 6.639}, "sites": [["Ag", "4a", 0.0758, 0.2413, 0], ["Ag", "4a", 0.1604, 0.9995, 0.482], ["Cd", "4a", 0.1583, 0.4877, 0.4908], ["Ge", "4a", 0.0902, 0.7424, 0.9971], ["S", "4a", 0.0606, 0.2417, 0.615], ["S", "4a", 0.092, 0.7455, 0.6621], ["S", "4a", 0.164, 0.5132, 0.1074], ["S", "4a", 0.1648, 0.973, 0.1041]], "relaxed_in": "r²SCAN", "starting_structure": "a calculated one from the Materials Project"}, "ground_state": {"method": "r²SCAN", "program": "dft", "energy_above_hull_meV_per_atom": 0, "magnetic_order": "none"}, "notes_on_the_results": {"notes": ["The bands are r²SCAN's, corrected by a fit to HSE06's own levels at 35 k-points. Near the edges the fit misses a point that is left out of it by about 6 meV, on average.", "The bands have a gap of 2.00 eV, against a gap of 1.30 eV in r²SCAN with spin–orbit coupling.", "The sums count the calculated bands' states within 1.2 eV of the band edges, with BoltzTraP2's limit on the Fermi function's argument (fd._FD_XMAX) set to 60. For the second set, our script finds the mean squared velocity at each energy in bins of 0.005 meV, on up to eight randomly shifted k-meshes.", "BoltzTraP2 interpolated the bands from 421 k-points that symmetry leaves distinct, and misses further points near the edges by about 2 meV. The crystal's lattice planes lie up to 13.8 Å apart, so each k-point near a band edge was put on a line of 16 across the zone, at right angles to those planes. As a check, the sums were repeated with lines of half as many, and with a Fourier series that is smoother from one line to the next, each time with other random shifts. That changes the given tables of Seebeck coefficients and conductivities by 2% or less, with a coefficient's size taken as at least 86 μV/K and at most 500.", "A null Seebeck coefficient at one doping is where the Fermi level would lie over 0.5 eV beyond the gap, which wasn't calculated."]}, "run_times": {"this_property": ["r²SCAN+SOC single point with band energies, 8 runs (32 atoms, 18 k-points): from 46 s (bands at 4 k-points) to 3.7 min (bands at 25 k-points) on 16 vCPUs, summing to 12 min.", "Gaussian-process model of a hybrid's correction to the bands, 3 runs: 1 to 2 s each on 4 vCPUs (AMD EPYC), summing to 4 s.", "HSE06+SOC single point with band energies, 5 runs (32 atoms, 8 k-points, bands at 6 k-points, light settings): 22 to 50 min each on 8 vCPUs, summing to 2.6 h.", "r²SCAN+SOC single point with band energies, 8 runs (32 atoms, 18 k-points): from 2.9 min (bands at 42 k-points) to 7.6 min (bands at 41 k-points) on 16 vCPUs (Intel Xeon), summing to 44 min.", "BoltzTraP2, band interpolation and Boltzmann transport, 3 runs (32 atoms, 42 bands): from 21 s to 35 s (both of those: 421 irreducible k-points) on 4 vCPUs (AMD EPYC), summing to 80 s.", "Together these used 36 vCPU-hours."]}}